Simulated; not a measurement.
{"formula": "MoSeS", "space_group": "P-6m2", "property": "relaxed structure and formation energy", "method": {"name": "r²SCAN+rVV10", "program": "dft", "known_error": "On layered crystals in our tests, it missed measured formation enthalpies by 0.08 eV per atom and volumes by 1.9% on average. Its competing phases and elements may have used one too. Put on one zero, their energies agreed within 0.13 meV per atom in nine of ten, but about one magnetic run in fifty ended in another state."}, "notes": ["A learned potential took the relaxation's first steps, and DFT finished it. No distortion of lower symmetry was looked for, except any that an order of spins or orbitals brings, so the crystal may be unstable against one.", "The hull is built from a list of measured and predicted phases of these elements, in the same method. Most of those were relaxed by a learned potential and then loosely by DFT, which in a few left the potential's cell as it was.", "In our tests the cohesive energies of 22 transition metals missed by 0.4 eV per atom on average, and a compound carries its elements' errors in proportion.", "A label such as Mo1 counts that element's sites, in the structure's order.", "The formation energy is relative to bcc Mo, trigonal Se and orthorhombic S₈."], "caution": "Some of these results are doubtful; see the notes after them.", "structure": {"cell": {"a": 3.237, "c": 12.766}, "sites": [["Mo", "1a", 0, 0, 0], ["Mo", "1d", "1/3", "2/3", 0.5], ["Se", "2g", 0, 0, 0.3683], ["S", "2h", "1/3", "2/3", 0.1204]], "relaxed_in": "r²SCAN+rVV10", "before_relaxation": {"source": "a calculated one from the Alexandria database", "space_group": "P-6m2", "cell": {"a": 3.255, "c": 14.295}, "sites": [["Mo", "1a", 0, 0, 0], ["Mo", "1d", "1/3", "2/3", 0.5], ["Se", "2g", 0, 0, 0.3812], ["S", "2h", "1/3", "2/3", 0.108]]}}, "values": {"formation_energy_eV_per_atom": -0.861, "energy_above_hull_meV_per_atom": 13, "cohesive_energy_eV_per_atom": 4.79, "band_gap_eV": 0.65, "gap_is_direct": false, "least_direct_gap_eV": 0.85, "density_g_per_cm3": 5.94, "volume_Å3_per_atom": 19.3, "magnetic_order": "none", "dimensions_of_bonding": 2, "is_polar": false, "nearest_neighbours_Å": {"Mo–S": 2.42, "Mo–Se": 2.51}, "neighbours": {"Mo1": "6 S at 2.42 Å and 6 Mo at 3.24 Å [MoS₆ trigonal prism]", "Mo2": "6 Se at 2.51 Å and 6 Mo at 3.24 Å [MoSe₆ trigonal prism]", "Se": "3 Mo at 2.51 Å", "S": "3 Mo at 2.42 Å"}, "lowest_mixture_of_other_formulas": [{"formula": "Mo3Se4S2", "space_group": "Cmcm", "share_of_atoms": 0.75, "formation_energy_eV_per_atom": -0.834, "structure_is_from": "our own calculations"}, {"formula": "MoS2", "space_group": "P6_3/mmc", "share_of_atoms": 0.25, "formation_energy_eV_per_atom": -0.991, "structure_is_from": "the Materials Project"}], "energy_above_that_mixture_meV_per_atom": 13}, "measured": ["Measured on MoSSe (P3m1): band gap 1.96 eV (film, 1 layer, 13 K, scanning tunnelling spectroscopy)."], "notes_on_the_results": {"notes": ["With a gap as narrow as this crystal's, r²SCAN+rVV10 can put the wrong valley lowest, as it does in Ge.", "Through its 6 S, Mo1 shares edges with 6 Mo. Through its 6 Se, Mo2 shares edges with 6 Mo.", "The strongest bonds, judged by their lengths, form layers, and the shortest contact between those is Se–S at 3.68 Å.", "Another structure of this formula, one from the Materials Project in space group P-3m1, lies 3 meV per atom above the crystal, which counts as a tie, and has nearly the same volume.", "No moments survive from a start with parallel spins.", "The band gap is indirect, from Γ to K. The least direct gap lies at K.", "At its size, the gap in r²SCAN+rVV10 is typically 20 to 40% too narrow, by our tests, and can be under half the real one."]}, "run_times": {"relaxation_and_ground_state": ["The learned potential PET-MAD, first guess at the structure, which DFT may not use (6 atoms): 12 s on 4 vCPUs (Intel Xeon).", "r²SCAN+rVV10 single point, 2 runs (6 atoms): 11 s (98 k-points, spin-polarised) and 11 s (576 k-points) on 4 vCPUs (AMD EPYC).", "r²SCAN+rVV10 relaxation, 3 runs (6 atoms): from 8 s (432 k-points, 2 steps) to 11 s (98 k-points, 7 steps) on 4 vCPUs (AMD EPYC), summing to 28 s.", "r²SCAN+rVV10 single point with band energies, 2 runs (6 atoms, 300 k-points): 6 s (bands at 13 k-points) and 13 s (bands at 124 k-points) on 4 vCPUs (AMD EPYC).", "Together these used 5.4 vCPU-minutes."]}}